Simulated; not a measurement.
{"title": "Cr dissolved in PtAl₂", "series": ["Cr in intermetallic compounds, on a host atom's site", "Guests in PtAl₂, on the Al site", "Guests in PtAl₂, on the Pt site"], "method": "Plane-wave PAW DFT in our DFT code, in a neutral periodic cell of the ideal crystal, of fixed size, at 0 K, with no zero-point energy or spin–orbit coupling. The learned potential PET-OMat-S 1.0 proposed starting structures, and gives none of the values. r²SCAN relaxed them with quicker settings: a 2×2×2 k-mesh, a smearing of 0.2 eV, coarser grids, larger cores for a host's late metals, and plane waves that fade out around 390 eV. r²SCAN's energies are single points at those structures, on a 6×6×6 mesh (interpolated from a coarser one) with that cutoff at 570 eV and a search for lower electronic and magnetic states, and are extrapolated from a smearing of 0.1 eV to none. PBEsol, RPBE and optB86b-vdW gave single points on the coarse mesh, with spin only where r²SCAN has moments and with those structures stretched to each one's own lattice, and take r²SCAN's correction for the mesh.", "definitions": "A solution energy is that of putting one guest atom in the crystal, and is positive where that costs energy. The guest comes from body-centred cubic Cr, begun antiferromagnetic, whose atoms' moments, in μB, are 2.5 in r²SCAN, 0.0 in PBEsol, 1.4 in RPBE and 0.8 in optB86b-vdW. A removed host atom goes to a reservoir at either of two limits. Each is where the host meets that pure element (face-centred cubic Pt; face-centred cubic Al) or, if that comes first, where the other element's vacancies cost nothing. Each method has its own limits, which are named as in r²SCAN. These are outer bounds, which ignore antisites, the host's other compounds and any that the guest would form. A relaxation volume is by how much the defect would swell a free crystal, from the cell's pressure. The strain energy is roughly what that swelling would take off the solution energy, and hasn't been taken off. A route's highest saddle includes the making of any vacancy, and so is its activation energy in equilibrium, along its easiest direction. Routes and sites that aren't listed aren't compared, and may be lower.", "known_errors": "These solution energies haven't been checked against measurements. In compounds, activation energies were on average 51% off the measured ones, and 9 of 10 were too high. That misses our mark for the values. In tests, a final mesh 1.6 times as dense moved 9 solution energies by 0.03 eV on average (0.9% of their size, and 0.06 eV at most). Cells of twice the size moved 15 solution energies by 0.05 eV on average (1.4% of their size, and 0.19 eV at most). VASP in our DFT code's place moved 9 solution energies by 0.01 eV on average (0.3% of their size, and 0.03 eV at most).", "host": {"name": "PtAl₂", "structure": "fluorite", "space_group": "Fm-3m (225)", "r²SCAN lattice constants, Å": [5.906, 5.906, 5.906], "r²SCAN bulk modulus, GPa": 141, "supercell": "96 sites, at least 11.81 Å from their images", "formation energy, eV per atom": {"r²SCAN": -0.97, "PBEsol": -0.87, "RPBE": -0.88, "optB86b-vdW": -0.88}, "r²SCAN mean Bader charges, e": {"Pt": -4.03, "Al": 2.02}, "r²SCAN chemical potentials, in eV from the pure elements'": {"Pt-rich": {"Pt": 0.0, "Al": -1.45}, "Al-rich": {"Pt": -2.9, "Al": 0.0}}}, "sites": {"on the Pt site": {"solution energy, eV": {"against pure Pt": {"r²SCAN": 4.16, "PBEsol": 4.33, "RPBE": 3.96, "optB86b-vdW": 4.17}, "Pt-rich": {"r²SCAN": 4.16, "PBEsol": 4.33, "RPBE": 3.96, "optB86b-vdW": 4.17}, "Al-rich": {"r²SCAN": 1.26, "PBEsol": 1.74, "RPBE": 1.32, "optB86b-vdW": 1.52}}, "agreement": "r²SCAN, PBEsol, RPBE and optB86b-vdW put its value against pure Pt from 3.96 to 4.33 eV, a spread of 9% of r²SCAN's value.", "in r²SCAN": {"guest's nearest atoms' distances, Å": {"Al": [2.62, 2.62, 2.62, 2.62, 2.62, 2.62, 2.62, 2.62]}, "guest's Bader charge, e": -1.19, "guest's Bader volume, Å³": 23.3, "guest's moment, μB": 3.54, "relaxation volume, Å³": 4.7, "those distances in the perfect crystal, Å": {"Al": [2.56, 2.56, 2.56, 2.56, 2.56, 2.56, 2.56, 2.56]}, "guest's distance from the site, Å": 0.01, "largest move of a host atom, Å": 0.07, "strain energy of the fixed cell, eV": 0.01, "atoms around the guest (x y z from it, Å)": "Al -1.52 -1.51 -1.51; Al 1.51 1.52 -1.51; Al 1.51 -1.52 -1.51; Al -1.52 1.52 -1.51; Al 1.51 -1.51 1.52; Al -1.52 -1.51 1.52; Al 1.51 1.51 1.52; Al -1.51 1.51 1.52"}}, "on the Al site": {"solution energy, eV": {"against pure Al": {"r²SCAN": 1.52, "PBEsol": 2.05, "RPBE": 1.63, "optB86b-vdW": 1.93}, "Pt-rich": {"r²SCAN": 0.07, "PBEsol": 0.75, "RPBE": 0.32, "optB86b-vdW": 0.61}, "Al-rich": {"r²SCAN": 1.52, "PBEsol": 2.05, "RPBE": 1.63, "optB86b-vdW": 1.93}}, "agreement": "r²SCAN, PBEsol, RPBE and optB86b-vdW put its value against pure Al from 1.52 to 2.05 eV, a spread of 35% of r²SCAN's value.", "in r²SCAN": {"guest's nearest atoms' distances, Å": {"Pt": [2.59, 2.59, 2.59, 2.59], "Al": [2.96, 2.96, 2.96, 2.96, 2.96, 2.96]}, "guest's Bader charge, e": 0.89, "guest's Bader volume, Å³": 12.7, "guest's moment, μB": 3.43, "relaxation volume, Å³": 1.2, "those distances in the perfect crystal, Å": {"Pt": [2.56, 2.56, 2.56, 2.56], "Al": [2.95, 2.95, 2.95, 2.95, 2.95, 2.95]}, "guest's distance from the site, Å": 0.0, "largest move of a host atom, Å": 0.03, "strain energy of the fixed cell, eV": 0.0, "atoms around the guest (x y z from it, Å)": "Pt 1.49 -1.49 -1.49; Pt -1.50 1.50 -1.49; Pt -1.50 -1.49 1.50; Pt 1.49 1.50 1.50; Al 0.00 0.00 -2.96; Al 2.96 0.00 0.00; Al 0.00 -2.96 0.00; Al -2.96 0.00 0.00; Al 0.00 2.96 0.00; Al 0.00 0.00 2.96"}}}, "compared": {"Pt-rich": {"lowest of these sites": {"r²SCAN": "Al site", "PBEsol": "Al site", "RPBE": "Al site", "optB86b-vdW": "Al site"}, "each route's highest saddle over the guest on its lowest site, eV": {"by Al vacancies": {"r²SCAN": 2.05, "PBEsol": 2.15, "RPBE": 1.7, "optB86b-vdW": 1.93}}}, "Al-rich": {"lowest of these sites": {"r²SCAN": "Pt site", "PBEsol": "Pt site", "RPBE": "Pt site", "optB86b-vdW": "Pt site"}, "each route's highest saddle over the guest on its lowest site, eV": {"by Al vacancies": {"r²SCAN": 3.77, "PBEsol": 3.77, "RPBE": 3.33, "optB86b-vdW": 3.67}}}}, "run_times": ["r²SCAN relaxation of the perfect supercell, in our DFT code (96 atoms): 54 s on 16 vCPUs (Intel Xeon).", "r²SCAN single points at the full cutoff, on the fine mesh with a search for lower electronic states, and on the coarse mesh, in our DFT code, 3 runs (96 atoms): 24 to 30 s each on one H100.", "single points in PBEsol, RPBE, optB86b-vdW, in our DFT code, 3 runs (96 atoms): 12 to 26 s each on one H100.", "relaxations of a reference crystal or molecule in each functional, in our DFT code, 8 runs (1 to 3 atoms): 6 to 27 s each on 8 vCPUs (AMD EPYC, AMD EPYC 9755).", "a search for single sites' forms with the learned potential PET-OMat-S 1.0, which only proposes structures, 2 runs (96 atoms): 51 to 53 s each on 4 vCPUs (AMD EPYC).", "r²SCAN relaxations of one site, in our DFT code, 2 runs (96 atoms): 119 to 133 s each on 8 vCPUs (AMD EPYC 9755)."]}